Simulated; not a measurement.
{"material": "CuAu(101) on SrMoO₄(112) (scheelite structure)", "family": "metal films on oxides and halides", "design": {"metal": "CuAu(101)", "substrate": "SrMoO4(112)"}, "interface": "CuAu(101) on SrMoO₄(112) (scheelite structure)", "metal_structure": "L1₀", "model": "A clean film on a clean face, at 0 K. It is strained to a common cell with at least six of its atoms to a layer, and never to a smaller one or a multiple of that, even where the two lattices match, so it usually meets the face at many different sites. The work of adhesion is the work to part them, or twice the metal's surface energy if that is less. The contact angle follows from it by the Young–Dupré equation.", "method": "r²SCAN+rVV10 with PAW at 450 eV, in the DFT code. The learned potential PET-MAD searched for the face's reconstruction and the film's placing, and DFT relaxed the lowest that it found, with the ceramic's lower half held and the film's outer layers rigid. There is no dipole correction. Each material's crystal and surface energy, and an insulator's band edges, were calculated once beforehand, and aren't among this design's timed runs.", "check_against_measurements": {"summary": "The work of adhesion was compared with published wetting, mostly read at second hand (Harding 1970, Ogino 1973, Li 1992, Gladkikh 2015, and others). Nearly all is of liquid drops, whose works were divided by 0.78, the median ratio of the liquids' measured tensions to the calculated surface energies. On 46 pairs, changes were 0.73 J/m² off, against 0.84 for predicting none, but changes of substrate alone were no better than predicting none, and Fe, Co and Ni on silica came out about 1 J/m² too low. So the least change is supported only for a change of metal. A single contact angle, fitted to all pairs, does better, at 0.60. Pairs that reacted in the laboratory were left out, though some are allowed here, such as Ti on MgO. The angle was not scored, and the height and the barrier are unchecked. Three pairs that were found later, on Y₂O₃ and BaTiO₃, were missed by 0.4 to 0.6 J/m², and leave those figures nearly as they are. Only 16 of the listed crystals were compared, so the rest are unchecked, as are films of Sb, Bi and compounds.", "properties": {"work of adhesion": {"bar": "missed, with an error in a change of 0.73 J/m² where at most 0.45 was allowed, and 73% of signs right where 80% were needed", "least_change_taken_as_resolved": "0.8 J/m²"}}, "failed": {"a work of adhesion's change between two substrates": "an error in a change of 0.68 J/m², against a bar of 0.45 and 0.60 for predicting no change"}}, "warnings": ["To fit the cell, the film is strained by over 7% in one direction, far more than a thick film would hold. The work to part is that strained film's, while the metal's surface energy, which sets the contact angle and caps the work of adhesion, is the unstrained one.", "There is no Hubbard U, and no spin unless the metal is a magnet, so electrons that pass to the oxide's cations are poorly described.", "The film is perfectly ordered, and none of its elements is let gather at a face. Its contact angle is only formal."], "work_of_adhesion_J_per_m2": 0.67, "work_to_part_J_per_m2": 0.67, "work_to_part_before_sides_relax_J_per_m2": 0.84, "work_to_part_by_PET_MAD_J_per_m2": 0.37, "given_back_as_sides_relax_J_per_m2": {"film": 0.07, "ceramic": 0.09}, "contact_angle_degrees": 121, "metal_surface_energy_J_per_m2": 1.41, "ceramic_surface_energy_mean_of_both_faces_J_per_m2": 0.75, "first_layer_above_highest_ceramic_atom_angstrom": 1.71, "first_layer_to_nearest_ceramic_atom": {"Au–O": {"least_angstrom": 2.46, "mean_angstrom": 3.12, "film_atoms": 8, "film_atoms_near_the_least": 3, "near_means_within_angstrom": 0.35}, "Au–Sr": {"least_angstrom": 3.33, "mean_angstrom": 3.95, "film_atoms": 8, "film_atoms_near_the_least": 3, "near_means_within_angstrom": 0.35}, "Au–Mo": {"least_angstrom": 3.69, "mean_angstrom": 4.15, "film_atoms": 8, "film_atoms_near_the_least": 4, "near_means_within_angstrom": 0.35}, "Cu–O": {"least_angstrom": 1.96, "mean_angstrom": 2.87, "film_atoms": 8, "film_atoms_near_the_least": 3, "near_means_within_angstrom": 0.35}, "Cu–Sr": {"least_angstrom": 3.43, "mean_angstrom": 3.91, "film_atoms": 8, "film_atoms_near_the_least": 3, "near_means_within_angstrom": 0.35}, "Cu–Mo": {"least_angstrom": 3.47, "mean_angstrom": 4.02, "film_atoms": 8, "film_atoms_near_the_least": 4, "near_means_within_angstrom": 0.35}}, "in_the_top_angstrom_of_a_cell_of_the_bare_face": "2 O", "area_angstrom2": 107.5, "film_principal_strains": [0.0744, -0.0306], "angle_as_laid_between_film_shortest_in_plane_bond_and_face_shortest_repeat_degrees": 19.8, "k_mesh": [3, 3, 1], "electron_barrier_with_HSE06_edges_eV": 1.42, "ceramic_HSE06_gap_on_its_mesh_eV": 5.23, "barrier_range_over_the_middle_atoms_eV": 0.61, "barrier_definition": "The bulk's HSE06 conduction edge, lined up on the electrostatic potential at the slab's middle atoms, less the slab's r²SCAN+rVV10 Fermi level. The range is the span of those atoms' line-ups. That span is between single sites of a thin, relaxed slab, and isn't the mean's error. In 173 test designs the innermost atoms alone moved the mean by at most about 0.25 eV.", "bulk_HSE06_and_r2SCAN_edges_seconds_on_16_CPUs": 236, "crystals": ["SrMoO₄ is indexed in I41/a, with a = 5.385 Å, c = 11.894 Å, as DFT relaxed it. It started from the Crystallography Open Database's entry 4001303, which PET-MAD relaxed first.", "CuAu is indexed in P4/mmm, with a = 2.845 Å, c = 3.533 Å, as DFT relaxed it. It started from the Crystallography Open Database's entry 9004223, which PET-MAD relaxed first."], "structure_relaxed_by_PET_MAD": {"cell_angstrom": [[-7.615, 7.061, 0.0], [-7.615, -7.061, 0.0], [0.0, 0.0, 29.075]], "elements": ["O", "O", "O", "O", "O", "O", "O", "O", "Sr", "Sr", "Mo", "Mo", "Sr", "Sr", "Mo", "Mo", "O", "O", "O", "O", "O", "O", "O", "O", "O", "O", "O", "O", "O", "O", "O", "O", "Mo", "Mo", "Sr", "Sr", "Sr", "Sr", "Mo", "Mo", "O", "O", "O", "O", "O", "O", "O", "O", "O", "O", "O", "O", "O", "O", "O", "O", "Sr", "Sr", "Mo", "Mo", "Sr", "Sr", "Mo", "Mo", "O", "O", "O", "O", "O", "O", "O", "O", "Cu", "Cu", "Cu", "Cu", "Cu", "Cu", "Cu", "Cu", "Au", "Au", "Au", "Au", "Au", "Au", "Au", "Au", "Cu", "Cu", "Cu", "Cu", "Cu", "Cu", "Cu", "Cu", "Au", "Au", "Au", "Au", "Au", "Au", "Au", "Au", "Cu", "Cu", "Cu", "Cu", "Cu", "Cu", "Cu", "Cu", "Au", "Au", "Au", "Au", "Au", "Au", "Au", "Au", "Cu", "Cu", "Cu", "Cu", "Cu", "Cu", "Cu", "Cu", "Au", "Au", "Au", "Au", "Au", "Au", "Au", "Au"], "positions_angstrom": [[-9.287, -0.771, 5.5], [-1.672, -0.771, 5.5], [-8.986, -4.62, 6.338], [-8.986, 2.441, 6.338], [-7.15, 4.608, 6.568], [-7.15, -2.454, 6.568], [-6.095, 1.98, 6.823], [-6.095, -5.081, 6.823], [-3.707, 2.868, 7.239], [-11.322, 2.868, 7.239], [-9.571, -0.568, 7.163], [-1.956, -0.568, 7.163], [-13.449, -0.481, 7.258], [-5.834, -0.481, 7.258], [-7.544, -4.057, 7.159], [-7.544, 3.004, 7.159], [-3.451, 0.44, 7.301], [-11.066, 0.44, 7.301], [-10.024, -2.161, 7.852], [-2.409, -2.161, 7.852], [-0.489, 0.089, 7.988], [-8.104, 0.089, 7.988], [-5.3, 4.401, 8.649], [-5.3, -2.66, 8.649], [-7.912, -4.037, 8.914], [-7.912, 3.024, 8.914], [-5.249, 0.282, 9.538], [-12.864, 0.282, 9.538], [-3.442, 2.499, 9.692], [-11.057, 2.499, 9.692], [-9.989, -0.118, 10.152], [-2.374, -0.118, 10.152], [-5.711, 4.433, 10.372], [-5.711, -2.628, 10.372], [-7.615, -6.159, 10.372], [-7.615, 0.902, 10.372], [-9.519, -2.629, 10.372], [-9.519, 4.433, 10.372], [-3.808, 0.902, 10.372], [-11.423, 0.902, 10.372], [-7.134, 5.457, 10.647], [-7.133, -1.594, 10.643], [-6.075, 2.856, 11.112], [-6.066, -4.219, 11.086], [-11.911, -2.003, 11.248], [-4.265, -2.024, 11.217], [-9.206, -4.729, 11.824], [-9.057, 2.372, 11.976], [-4.223, 0.924, 12.101], [-11.785, 0.943, 12.113], [-9.04, -1.814, 12.752], [-9.028, 5.242, 12.772], [-7.128, 0.411, 13.0], [-14.734, 0.442, 12.876], [-6.161, 4.929, 13.615], [-6.078, -2.2, 13.377], [-11.348, -1.211, 13.563], [-3.715, -1.242, 13.548], [-9.596, -4.694, 13.557], [-9.524, 2.337, 13.688], [-5.777, 2.447, 13.598], [-5.76, -4.626, 13.58], [-7.559, -1.223, 13.55], [-7.618, 5.958, 13.588], [-11.044, -3.671, 13.851], [-10.994, 3.326, 13.914], [-2.375, 0.762, 14.133], [-9.891, 0.706, 14.209], [-8.137, -4.13, 14.392], [-8.149, 2.92, 14.7], [-7.852, -1.198, 15.281], [-8.106, 6.281, 15.247], [-15.608, -4.188, 16.756], [-19.5, -0.772, 17.042], [-20.196, 3.623, 17.036], [-16.612, -0.14, 16.926], [-17.624, 4.326, 17.072], [-13.552, 1.036, 17.053], [-22.2, -1.418, 17.006], [-18.668, -5.211, 17.004], [-21.249, 1.158, 16.966], [-17.715, -2.618, 16.999], [-18.422, 1.763, 16.962], [-14.43, -1.663, 17.165], [-15.596, 2.696, 16.995], [-11.717, -0.792, 16.94], [-20.479, -3.379, 16.918], [-24.26, 0.303, 17.107], [-22.774, 0.736, 19.171], [-19.029, -2.825, 19.203], [-19.916, 1.605, 19.192], [-16.167, -1.968, 19.123], [-17.079, 2.496, 19.15], [-13.215, -0.978, 19.248], [-21.896, -3.679, 19.157], [-18.068, -7.196, 19.21], [-14.259, -3.73, 19.136], [-18.02, -0.163, 19.178], [-18.99, 4.278, 19.267], [-15.209, 0.682, 19.124], [-23.766, -1.893, 19.13], [-19.958, -5.393, 19.268], [-20.918, -1.042, 19.215], [-17.067, -4.553, 19.112], [-15.748, -3.854, 21.358], [-19.556, -0.323, 21.358], [-12.892, -2.971, 21.358], [-16.7, 0.56, 21.358], [-17.652, 4.973, 21.358], [-13.844, 1.442, 21.358], [-22.411, -1.206, 21.358], [-18.604, -4.736, 21.358], [-21.459, 1.442, 21.359], [-17.652, -2.088, 21.359], [-18.604, 2.325, 21.359], [-14.796, -1.206, 21.359], [-15.748, 3.208, 21.359], [-11.94, -0.323, 21.359], [-20.507, -2.971, 21.359], [-16.7, -6.502, 21.359], [-15.374, -5.59, 23.574], [-19.181, -2.059, 23.574], [-20.133, 2.354, 23.574], [-16.325, -1.177, 23.574], [-17.277, 3.236, 23.574], [-13.47, -0.294, 23.574], [-22.037, -2.942, 23.574], [-18.229, -6.473, 23.574], [-14.422, -2.942, 23.575], [-18.229, 0.588, 23.575], [-11.566, -2.059, 23.575], [-15.374, 1.471, 23.575], [-23.94, -1.177, 23.575], [-20.133, -4.707, 23.575], [-21.085, -0.294, 23.575], [-17.277, -3.825, 23.575]]}, "structure_relaxed_by_DFT": {"cell_angstrom": [[-7.615, 7.061, 0.0], [-7.615, -7.061, 0.0], [0.0, 0.0, 29.075]], "elements": ["O", "O", "O", "O", "O", "O", "O", "O", "Sr", "Sr", "Mo", "Mo", "Sr", "Sr", "Mo", "Mo", "O", "O", "O", "O", "O", "O", "O", "O", "O", "O", "O", "O", "O", "O", "O", "O", "Mo", "Mo", "Sr", "Sr", "Sr", "Sr", "Mo", "Mo", "O", "O", "O", "O", "O", "O", "O", "O", "O", "O", "O", "O", "O", "O", "O", "O", "Sr", "Sr", "Mo", "Mo", "Sr", "Sr", "Mo", "Mo", "O", "O", "O", "O", "O", "O", "O", "O", "Cu", "Cu", "Cu", "Cu", "Cu", "Cu", "Cu", "Cu", "Au", "Au", "Au", "Au", "Au", "Au", "Au", "Au", "Cu", "Cu", "Cu", "Cu", "Cu", "Cu", "Cu", "Cu", "Au", "Au", "Au", "Au", "Au", "Au", "Au", "Au", "Cu", "Cu", "Cu", "Cu", "Cu", "Cu", "Cu", "Cu", "Au", "Au", "Au", "Au", "Au", "Au", "Au", "Au", "Cu", "Cu", "Cu", "Cu", "Cu", "Cu", "Cu", "Cu", "Au", "Au", "Au", "Au", "Au", "Au", "Au", "Au"], "positions_angstrom": [[-9.287, -0.771, 5.5], [-1.672, -0.771, 5.5], [-8.986, -4.62, 6.338], [-8.986, 2.441, 6.338], [-7.15, 4.608, 6.568], [-7.15, -2.454, 6.568], [-6.095, 1.98, 6.823], [-6.095, -5.081, 6.823], [-3.707, 2.868, 7.239], [-11.322, 2.868, 7.239], [-9.571, -0.568, 7.163], [-1.956, -0.568, 7.163], [-13.449, -0.481, 7.258], [-5.834, -0.481, 7.258], [-7.544, -4.057, 7.159], [-7.544, 3.004, 7.159], [-3.451, 0.44, 7.301], [-11.066, 0.44, 7.301], [-10.024, -2.161, 7.852], [-2.409, -2.161, 7.852], [-0.489, 0.089, 7.988], [-8.104, 0.089, 7.988], [-5.3, 4.401, 8.649], [-5.3, -2.66, 8.649], [-7.912, -4.037, 8.914], [-7.912, 3.024, 8.914], [-5.249, 0.282, 9.538], [-12.864, 0.282, 9.538], [-3.442, 2.499, 9.692], [-11.057, 2.499, 9.692], [-9.989, -0.118, 10.152], [-2.374, -0.118, 10.152], [-5.711, 4.433, 10.372], [-5.711, -2.628, 10.372], [-7.615, -6.159, 10.372], [-7.615, 0.902, 10.372], [-9.519, -2.629, 10.372], [-9.519, 4.433, 10.372], [-3.808, 0.902, 10.372], [-11.423, 0.902, 10.372], [-7.141, 5.454, 10.624], [-7.139, -1.595, 10.614], [-6.059, 2.849, 11.092], [-6.054, -4.225, 11.065], [-11.914, -1.986, 11.234], [-4.271, -2.002, 11.203], [-9.206, -4.734, 11.763], [-9.051, 2.372, 11.894], [-4.218, 0.936, 12.095], [-11.784, 0.95, 12.105], [-9.067, -1.806, 12.69], [-9.053, 5.251, 12.753], [-7.116, 0.398, 12.97], [-14.722, 0.444, 12.83], [-6.174, 4.916, 13.538], [-6.104, -2.228, 13.31], [-11.353, -1.226, 13.59], [-3.749, -1.248, 13.576], [-9.594, -4.713, 13.501], [-9.525, 2.34, 13.61], [-5.786, 2.442, 13.632], [-5.76, -4.639, 13.616], [-7.578, -1.239, 13.499], [-7.621, 5.961, 13.546], [-11.043, -3.695, 13.802], [-10.999, 3.323, 13.826], [-2.312, 0.722, 14.055], [-9.867, 0.708, 14.131], [-8.148, -4.127, 14.33], [-8.162, 2.924, 14.624], [-7.884, -1.239, 15.218], [-8.022, 6.292, 15.218], [-15.594, -4.232, 16.702], [-19.489, -0.845, 16.946], [-20.146, 3.56, 16.939], [-16.648, -0.283, 16.874], [-17.616, 4.218, 16.997], [-13.527, 0.962, 16.978], [-22.122, -1.408, 16.894], [-18.679, -5.299, 16.899], [-21.214, 1.128, 16.901], [-17.742, -2.724, 16.946], [-18.398, 1.668, 16.93], [-14.391, -1.743, 17.102], [-15.581, 2.616, 16.946], [-11.696, -0.864, 16.882], [-20.491, -3.433, 16.897], [-24.237, 0.26, 17.056], [-22.74, 0.682, 19.103], [-19.008, -2.888, 19.16], [-19.9, 1.54, 19.145], [-16.155, -2.039, 19.037], [-17.067, 2.458, 19.088], [-13.197, -1.01, 19.175], [-21.895, -3.757, 19.109], [-18.06, -7.26, 19.139], [-14.233, -3.788, 19.04], [-18.012, -0.226, 19.094], [-18.976, 4.253, 19.174], [-15.207, 0.614, 19.015], [-23.733, -1.932, 19.008], [-19.94, -5.429, 19.178], [-20.899, -1.092, 19.125], [-17.058, -4.619, 19.01], [-15.757, -3.8, 21.258], [-19.564, -0.27, 21.258], [-12.901, -2.918, 21.258], [-16.708, 0.613, 21.258], [-17.66, 5.026, 21.258], [-13.853, 1.496, 21.258], [-22.42, -1.152, 21.258], [-18.612, -4.683, 21.258], [-21.468, 1.496, 21.258], [-17.66, -2.035, 21.258], [-18.612, 2.378, 21.258], [-14.805, -1.152, 21.258], [-15.757, 3.261, 21.258], [-11.949, -0.27, 21.258], [-20.516, -2.918, 21.258], [-16.708, -6.448, 21.258], [-15.382, -5.536, 23.474], [-19.19, -2.006, 23.474], [-20.142, 2.408, 23.474], [-16.334, -1.123, 23.474], [-17.286, 3.29, 23.474], [-13.478, -0.24, 23.474], [-22.045, -2.888, 23.474], [-18.238, -6.419, 23.474], [-14.43, -2.888, 23.474], [-18.238, 0.642, 23.474], [-11.574, -2.006, 23.474], [-15.382, 1.525, 23.474], [-23.949, -1.123, 23.474], [-20.142, -4.654, 23.474], [-21.093, -0.24, 23.474], [-17.286, -3.771, 23.474]]}, "run_times": ["search of a film's placings with PET-MAD (136 atoms): 213 s on 16 vCPUs (AMD EPYC).", "r²SCAN+rVV10 relaxation of a slab, 5 runs (64 to 136 atoms): 105 to 571 s each on 16 vCPUs (AMD EPYC).", "r²SCAN+rVV10 levels of a slab (136 atoms): 205 s on 16 vCPUs (AMD EPYC)."]}